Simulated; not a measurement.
{"formula": "Dy2OS2", "space_group": "P2_1/c", "property": "effective masses", "method": {"name": "r²SCAN without spin–orbit coupling or phonons, as the bare bands' conductivity masses, averaged over each edge's carriers at 300 K", "program": "Our DFT code and BoltzTraP2 26.3.1", "known_error": "We have no test with 4f electrons in the core, and in our tests against HSE06 with spin–orbit coupling, r²SCAN's mean masses were 8% off for the electrons of 12 semiconductors and 13% off for the holes of nine, which were mostly too light."}, "notes": ["A carrier's mass is the harmonic mean over directions.", "The distance to the next band is the least at one k-point, among the states within 0.1 eV of the edge.", "Real 4f levels, which are left out, can lie within the gap, and then take the place of a band edge.", "Coordinates of k are in the reciprocal axes of the conventional cell.", "The remaining notes are on the crystal's structure and ground state.", "Dy is calculated as trivalent, with its 4f electrons held in the core, so their moment and levels are left out. Its PAW file is pslibrary's, regenerated with an added f projector that was set by agreement with VASP.", "The gap in r²SCAN is usually too narrow, but the 4f levels that are left out, above all Pr's and Tb's, can really lie inside a wide gap, and make the real one narrower still."], "structure": {"cell": {"a": 8.256, "b": 6.879, "c": 6.849, "beta": 99.44}, "sites": [["Dy", "4e", 0.0763, 0.1434, 0.3218], ["Dy", "4e", 0.3613, 0.5539, 0.2497], ["O", "4e", 0.1166, 0.0871, 0.6498], ["S", "4e", 0.1801, 0.6344, 0.5754], ["S", "4e", 0.4236, 0.2229, 0.4697]], "relaxed_in": "r²SCAN", "starting_structure": "a measured one from the Crystallography Open Database"}, "values": {"electron_mass_mₑ": 2.3, "electron_masses_by_direction_mₑ": {"along b": 1.3, "at 12° from c": 2.4, "at 12° from the normal to the bc plane": 11}, "electron_density_of_states_mass_mₑ": 4.9, "effective_density_of_conduction_states_at_300_K_per_cm3": 2.7e+20, "conduction_bottom_at": "near k = (0.46, 0.33, −0.02)", "distance_to_the_next_conduction_band_eV": 0.0, "hole_mass_mₑ": 1.1, "hole_masses_by_direction_mₑ": {"at 13° from c": 0.5, "at 13° from the normal to the bc plane": 2.5, "along b": 2.7}, "hole_density_of_states_mass_mₑ": 1.3, "effective_density_of_valence_states_at_300_K_per_cm3": 3.8e+19, "valence_top_at": "Γ", "distance_to_the_next_valence_band_eV": 0.11}, "ground_state": {"method": "r²SCAN", "program": "our DFT code", "energy_above_hull_meV_per_atom": 9, "magnetic_order_without_4f_moments": "none"}, "run_times": {"this_property": ["Our DFT code, r²SCAN single point with band energies, 6 runs (20 atoms, 30 k-points): from 13 s (bands at 44 k-points) to 36 s (bands at 320 k-points) on 16 vCPUs, summing to 2.6 min.", "Our DFT code, r²SCAN single point with band energies (20 atoms, 30 k-points, bands at 1 k-point): 20 s on 4 vCPUs (AMD EPYC).", "BoltzTraP2, band interpolation and Boltzmann transport (20 atoms, 6 bands, 795 irreducible k-points): 16 s on 4 vCPUs (Intel Xeon).", "Together these used 43 vCPU-minutes."]}}